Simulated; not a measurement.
{"formula": "SrZr2F11", "space_group": "Ibam", "property": "relaxed structure and formation energy", "method": {"name": "r²SCAN", "program": "dft", "known_error": "On oxides and halides in our tests, it missed measured formation enthalpies by 0.07 eV per atom and volumes by 1% on average. Its competing phases and elements may have used any of our builds. Put on one zero, their energies agreed within 0.13 meV per atom in nine of ten, but about one magnetic run in fifty ended in another state."}, "notes": ["A learned potential took the relaxation's first steps, and DFT finished it. No distortion of lower symmetry was looked for, except any that an order of spins or orbitals brings, so the crystal may be unstable against one.", "The hull is built from a list of measured and predicted phases of these elements, in the same method. Most of those were relaxed by a learned potential and then loosely by DFT, which in a few left the potential's cell as it was.", "In our tests the cohesive energies of 22 transition metals missed by 0.4 eV per atom on average, and a compound carries its elements' errors in proportion.", "The states at the Fermi level are averaged over about 0.1 eV.", "A label such as F1 counts that element's sites, in the structure's order.", "The formation energy is relative to fcc Sr (ferromagnetic in r²SCAN, unlike the real metal; the moments lower that metal by about 8 meV per Sr atom), ω-Zr (lower in r²SCAN than its usual form) and F₂ molecules.", "Our list of phases has no other structure of this formula, so none was compared.", "r²SCAN can give a metal moments that are too large, or that the real one lacks, and can choose the wrong order."], "caution": "Some of these results are doubtful; see the notes after them.", "structure": {"cell": {"a": 7.865, "b": 10.337, "c": 11.238}, "sites": [["Sr", "4a", 0, 0, 0.25], ["Zr", "8j", 0.1334, 0.3224, 0], ["F", "4d", 0.5, 0, 0], ["F", "8j", 0.1292, 0.7182, 0], ["F", "16k", 0.1036, 0.1874, 0.13], ["F", "16k", 0.241, 0.0813, 0.3728]], "relaxed_in": "r²SCAN", "before_relaxation": {"source": "a calculated one from the Alexandria database", "space_group": "Ibam", "cell": {"a": 7.998, "b": 10.397, "c": 11.415}, "sites": [["Sr", "4a", 0, 0, 0.25], ["Zr", "8j", 0.1332, 0.3207, 0], ["F", "4d", 0.5, 0, 0], ["F", "8j", 0.1273, 0.7193, 0], ["F", "16k", 0.1064, 0.187, 0.131], ["F", "16k", 0.2414, 0.08, 0.3732]]}}, "values": {"formation_energy_eV_per_atom": -3.732, "energy_above_hull_meV_per_atom": 96, "cohesive_energy_eV_per_atom": 5.36, "band_gap_eV": 0.0, "states_at_fermi_level_per_eV_per_atom": 0.73, "unenhanced_sommerfeld_coefficient_mJ_per_K2_per_mol_of_atoms": 1.72, "density_g_per_cm3": 3.48, "volume_Å3_per_atom": 16.32, "magnetic_order": "ferromagnetic", "kind_of_order_is_decided_in_this_method": false, "net_moment_μB_per_formula_unit": 1.0, "dimensions_of_bonding": 3, "is_polar": false, "nearest_neighbours_Å": {"Zr–F": 2.0, "Sr–F": 2.49}, "neighbours": {"Sr": "8 F (4 at 2.49 and 4 at 2.50 Å) [SrF₈ square antiprism]", "Zr": "7 F at 2.00 to 2.16 Å", "F1": "2 Zr at 2.11 Å (180° apart)", "F2": "2 Zr at 2.11 and 2.16 Å (162° apart)", "F3": "1 Zr at 2.03 Å and 1 Sr at 2.50 Å", "F4": "1 Zr at 2.00 Å and 1 Sr at 2.49 Å"}, "lowest_mixture_of_other_formulas": [{"formula": "SrZrF6", "space_group": "Cmme", "share_of_atoms": 0.571, "formation_energy_eV_per_atom": -4.164, "structure_is_from": "the Materials Project"}, {"formula": "ZrF4", "space_group": "P2_1/c", "share_of_atoms": 0.357, "formation_energy_eV_per_atom": -4.045, "structure_is_from": "the Materials Project"}, {"formula": "F2", "space_group": "C2/c", "share_of_atoms": 0.071, "formation_energy_eV_per_atom": -0.048, "structure_is_from": "the Materials Project"}], "energy_above_that_mixture_meV_per_atom": 96}, "notes_on_the_results": {"notes": ["Through its 8 F, Sr shares corners with 8 Zr. Through its 7 F, Zr shares corners with 4 Sr and 3 Zr.", "The magnetic order is undecided, since a rougher run with opposed spins, which are slight within the atomic spheres, ended near or below parallel spins and wasn't followed up.", "Its Fermi level lies about 0.1 eV below a gap of about 6.7 eV, with 2 holes between them for every 28 atoms. The crystal's carriers and moments are those of holes in its anions' p bands. A functional without exact exchange spreads such holes too far, and so can a hybrid on the same symmetric structure. A real crystal would probably trap them, on single anions or in bonds between two, and not be a magnetic metal."]}, "run_times": {"relaxation_and_ground_state": ["The learned potential PET-MAD, first guess at the structure, which DFT may not use (28 atoms): 14 s on 4 vCPUs (AMD EPYC).", "r²SCAN single point (28 atoms, 3×3×3 k-mesh, spin-polarised): 23 s on 4 vCPUs (AMD EPYC).", "r²SCAN single point, 9 runs: from 7 s (28 atoms, 72 k-points, light settings) to 26 s (28 atoms, 256 k-points, spin-polarised) on 16 vCPUs (AMD EPYC), summing to 2.4 min.", "r²SCAN relaxation, 2 runs (28 atoms, 96 k-points): 18 s (6 steps) and 42 s (spin-polarised, 8 steps) on 16 vCPUs (AMD EPYC).", "r²SCAN single point with band energies, 2 runs (28 atoms, 256 k-points, spin-polarised): 41 s (bands at 15 k-points) and 50 s (bands at 107 k-points) on 16 vCPUs (AMD EPYC).", "Together these used 81 vCPU-minutes."]}}